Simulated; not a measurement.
{"formula": "Ba3Cu2O4F2", "space_group": "I4/mmm", "property": "phonon spectrum", "method": {"name": "harmonic phonons by finite displacements in r²SCAN", "program": "The DFT code for the forces and phonopy 4.13 for the dynamical matrices, with our own scripts for the force constants, their interpolation and the sums", "known_error": "In our tests of r²SCAN on magnetic insulators, mostly with a U, the highest optical frequency at Γ, without any longitudinal shift, was typically 1% from the measured one and at worst 35% (17 crystals), and the entropy, which lacks the spins' part, up to 22% too low (4). Those tests had phonopy's usual interpolation, and not this one, which hasn't been tested against measurement. It's least sure for the softest sound waves, which it can make too stiff or too soft, and so for the displacements, above all in layers, chains or molecules."}, "notes": ["The force constants are from frozen waves at 5 distinct wavevectors, on a superlattice that is at least 7 Å across. The softest waves were calculated again with more k-points.", "Its magnetic state has less symmetry than its space group, as has any distortion that comes with it, which can split modes, and where it makes two kinds of one named point, the softer is listed.", "On a superlattice under 10 Å across the displacements may be off by 5% or more, since it has few of the long waves on which they rest.", "The sums over the modes are given whether or not the crystal survives to each temperature, and leave out anharmonicity, thermal expansion and the spins' part.", "An instability between the calculated wavevectors could be missed, as could a weak one to a uniform strain.", "The Debye temperature is that of a Debye spectrum with the same mean frequency, and can lie far from the usual one, which rests on the sound waves.", "Wavevectors q are in the reciprocal axes of the conventional cell.", "The remaining notes are on the crystal's structure and ground state.", "r²SCAN can choose the wrong magnetic order, or give one to a crystal that really has none."], "caution": "Some of these results are doubtful; see the notes after them.", "structure": {"cell": {"a": 3.941, "c": 22.139}, "sites": [["Ba", "2a", 0, 0, 0], ["Ba", "4e", 0, 0, 0.1705], ["Cu", "4e", 0, 0, 0.4136], ["O", "8g", 0, 0.5, 0.0874], ["F", "4e", 0, 0, 0.2945]], "relaxed_in": "r²SCAN", "starting_structure": "a calculated one from the Alexandria database"}, "values": {"has_imaginary_modes": false, "highest_frequency_cm-1": 507, "optical_frequencies_at_gamma_cm-1": [59, 59, 85, 85, 117, 133, 133, 140, 140, 142, 150, 150, 154, 154, 154, 159, 215, 217, 226, 249, 323, 323, 333, 333, 351, 414, 487, 487, 488, 488], "frequencies_at_zone_boundary_cm-1": {"q = (0, 0, 1)": [27, 27, 46, 46, 62, 81, 90, 90, 132, 132, 141, 141, 148, 148, 148, 155, 155, 161, 174, 215, 225, 249, 257, 323, 323, 333, 333, 396, 400, 487, 487, 488, 488], "q = (1/2, 0, 1/2)": [80, 81, 81, 89, 89, 102, 116, 121, 138, 146, 147, 154, 159, 171, 174, 182, 182, 197, 204, 245, 248, 264, 269, 279, 313, 314, 326, 365, 394, 441, 443, 463, 464], "q = (1/2, 1/2, 0)": [95, 112, 112, 114, 114, 116, 116, 118, 127, 129, 130, 177, 177, 181, 184, 194, 203, 205, 210, 218, 219, 236, 237, 269, 269, 273, 273, 340, 340, 408, 445, 504, 507]}, "dispersion_cm-1": {"(ζ, 0, 0)": {"ζ = 0": [0, 0, 0, 59, 59, 85, 85, 117, 133, 133, 140, 140, 142, 150, 150, 154, 154, 154, 159, 215, 217, 226, 249, 323, 323, 333, 333, 351, 414, 487, 487, 488, 488], "ζ = 1/2*": [81, 81, 82, 85, 89, 105, 114, 121, 141, 146, 147, 149, 164, 171, 173, 182, 182, 197, 204, 245, 248, 265, 267, 280, 313, 315, 326, 365, 394, 441, 443, 463, 464], "ζ = 1": [27, 27, 46, 46, 62, 81, 90, 90, 132, 132, 141, 141, 148, 148, 148, 155, 155, 161, 174, 215, 225, 249, 257, 323, 323, 333, 333, 396, 400, 487, 487, 488, 488]}, "(ζ, ζ, 0)": {"ζ = 0": [0, 0, 0, 59, 59, 85, 85, 117, 133, 133, 140, 140, 142, 150, 150, 154, 154, 154, 159, 215, 217, 226, 249, 323, 323, 333, 333, 351, 414, 487, 487, 488, 488], "ζ = 1/4*": [68, 82, 83, 97, 99, 105, 112, 122, 124, 137, 149, 156, 166, 166, 173, 194, 200, 210, 211, 222, 223, 224, 237, 291, 295, 307, 329, 379, 393, 423, 423, 492, 494], "ζ = 1/2": [95, 112, 112, 114, 114, 116, 116, 118, 127, 129, 130, 177, 177, 181, 184, 194, 203, 205, 210, 218, 219, 236, 237, 269, 269, 273, 273, 340, 340, 408, 445, 504, 507]}, "(0, 0, ζ)": {"ζ = 0": [0, 0, 0, 59, 59, 85, 85, 117, 133, 133, 140, 140, 142, 150, 150, 154, 154, 154, 159, 215, 217, 226, 249, 323, 323, 333, 333, 351, 414, 487, 487, 488, 488], "ζ = 1/2*": [17, 17, 36, 53, 53, 88, 88, 102, 132, 132, 141, 141, 146, 149, 149, 155, 155, 160, 167, 215, 225, 237, 249, 323, 323, 333, 333, 366, 414, 487, 487, 488, 488], "ζ = 1": [27, 27, 46, 46, 62, 81, 90, 90, 132, 132, 141, 141, 148, 148, 148, 155, 155, 161, 174, 215, 225, 249, 257, 323, 323, 333, 333, 396, 400, 487, 487, 488, 488]}}, "density_of_states": {"bin_width_cm-1": 40, "percent_of_modes": [0, 5, 17, 15, 14, 13, 8, 6, 4, 5, 4, 4, 5]}, "mean_frequency_cm-1": 223, "mean_frequency_by_element_cm-1": {"Ba": 112, "Cu": 209, "O": 338, "F": 174}, "debye_temperature_of_the_mean_frequency_K": 428, "widest_gap_cm-1": 0, "zero_point_energy_meV_per_atom": 41.5, "vibrational_free_energy_meV_per_atom": {"50 K": 41, "100 K": 38, "200 K": 23, "298 K": -1, "600 K": -118, "1000 K": -332}, "vibrational_entropy_J_per_K_mol_atoms": {"50 K": 2.3, "100 K": 8.5, "200 K": 19.9, "298 K": 28.3, "600 K": 44.7, "1000 K": 57.2}, "isochoric_heat_capacity_J_per_K_mol_atoms": {"50 K": 5.3, "100 K": 12.8, "200 K": 19.8, "298 K": 22.2, "600 K": 24.2, "1000 K": 24.7}, "isochoric_specific_heat_at_298_K_J_per_g_K": 0.382, "mean_on_site_force_constant_N_per_m": {"Ba": 115, "Cu": 189, "O": 118, "F": 36}, "rms_displacement_along_one_axis_at_298_K_Å": {"Ba": 0.079, "Cu": 0.072, "O": 0.089, "F": 0.127}, "rms_displacement_along_one_axis_at_0_K_Å": {"Ba": 0.035, "Cu": 0.039, "O": 0.06, "F": 0.074}, "rms_displacement_by_axis_at_298_K_Å": {"Ba": {"c": 0.078, "perpendicular to c": 0.08}, "Cu": {"c": 0.084, "perpendicular to c": 0.064}, "O": {"c": 0.107, "perpendicular to c": 0.079}, "F": {"c": 0.11, "perpendicular to c": 0.135}}}, "ground_state": {"method": "r²SCAN", "program": "dft", "energy_above_hull_meV_per_atom": 24, "magnetic_order": "antiferromagnetic"}, "notes_on_the_results": {"notes": ["For the interpolation, each force constant is shared among its pair's periodic images, with weights that fall as the seventh power of their distance, and the shares are then adjusted to meet Born and Huang's conditions of rotational invariance and zero stress. That leaves the modes at the superlattice's own wavevectors as they were calculated.", "With so small a gap the electrons are smeared by 0.15 eV, as a metal's are, which can put some of them across it.", "The band gap in r²SCAN is too small for Born charges, so the LO–TO splitting is left out near Γ, and the top of each band of modes may be too low. So may the highest frequency, and any gap between the bands may be too wide or not be real.", "The zone's boundary is listed only where a wave doubles the cell. The softest mode there has 65% of its kinetic energy on Ba, 22% on Cu and 11% on O, and moves the atoms mostly perpendicular to c.", "The spectrum has no gap wider than 6 cm⁻¹.", "The forces are those of its calculated antiferromagnetic order at 0 K.", "The dispersion's lines are in the reciprocal axes of the conventional cell, and run from Γ up to the wave that doubles the primitive cell. A point with * is interpolated, which is least sure for the lowest branches, and can make a real mode imaginary, or an imaginary one real. On a superlattice under 10 Å across, a low mode with * can be off by half or more, as one was in our test of HfVGe. The moments make some equivalent directions unlike. Each line is only one of those, and its indices don't say which. Without the LO–TO splitting, its longitudinal modes may be too low at ζ = 0, and any interpolated point is less sure.", "The remaining notes are on the crystal's structure and ground state.", "Without a U, the gap in r²SCAN of a compound with moments on an open d shell can be several times too narrow."]}, "run_times": {"this_property": ["r²SCAN single point, 56 runs (spin-polarised): from 59 s (44 atoms, 98 k-points) to 6.8 min (22 atoms, 512 k-points) on 16 vCPUs, summing to 1.8 h.", "phonopy, phonon spectrum and thermal properties from given force constants (11 atoms): 2 s on 4 vCPUs (AMD EPYC).", "phonopy, phonon spectrum and thermal properties from given force constants (11 atoms): 3 s on 1 vCPU (Intel Xeon).", "phonopy, phonon density of states from given force constants (11 atoms): 1 s on 1 vCPU (Intel Xeon).", "phonopy, phonon dispersion from given force constants (11 atoms): 1 s on 1 vCPU (Intel Xeon).", "Together these used 29 vCPU-hours."]}}